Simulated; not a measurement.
{"material": "amorphous Al₇₁Hf₁₈Si₁₁ oxide", "family": "amorphous high-κ oxides", "design": {"base": "Al", "second": "Hf", "second_percent": 18, "third": "Si", "third_percent": 11, "fourth": null, "fourth_percent": 0, "nitrogen": 0}, "nominal_atomic_percent": {"Al": 26.84, "Hf": 6.81, "O": 62.19, "Si": 4.16}, "method": "One cell of this glass, which learned potentials quenched from the melt and DFT then relaxed. One cell's values scatter about the glass's. Springs kept the hot anions from pairing. So fast a quench leaves more disorder than a real glass has, and the composition may really crystallise or unmix. VASP then calculated the cells in r²SCAN+rVV10 at one k-point, without spin. A cell counts as relaxed if no force is over 0.15 eV/Å. A learned potential proposes how the ions follow a strain or a field, and directions in which it slides are pinned. That can leave one cell's modulus a fifth too high. The moduli are Voigt's averages, an upper bound. Neighbours are counted within 1.32 times the cation's usual distance to its three nearest anions, and their means are over the cations. The mean bond length averages each kind of bond's median. The formation energy is from the elements' crystals and molecules, whose runs had their own cutoff and k-meshes, with no correction. The electrons' responses are plain r²SCAN's. The spectrum is of independent electrons on a finer mesh, with the empty bands raised by HSE06's shift. Tauc's line is fitted where α is 30,000 to 200,000 per cm, and no gap is given where it ends well below the cells' lowest transitions. The index is at 633 nm, from ε∞ in a finite field, with that spectrum's dispersion.", "check_against_measurements": {"summary": "Against measurements on dense films and bulk glasses of oxides and oxynitrides, this method's mean error, and its root-mean-square error in a change, were: density 1% low and 5% (45 cases); Young's modulus 18% low and 21% (29 cases); index 1% high and 3% (34 cases); dielectric constant κ 3% low and 37% (76 cases); Tauc gap 13% low and 23% (31 cases, and 1 with no value). Over amorphous materials of all sorts, they were 1% high and 2% for 50 bond lengths, and 1% high and 13% for 53 coordination numbers. No formation energy or thermal conductivity was compared.", "properties": {"density": {"bar": "met", "least_change_taken_as_resolved": "12%"}, "Young's modulus": {"bar": "missed, with an error in a change of 21% (23% among films), against a bar of 11% and 64% for predicting no change", "least_change_taken_as_resolved": "26%"}, "refractive index": {"bar": "missed, with an error in a change of 4.1% among films, against a bar of 3.5% and 19% for predicting no change", "least_change_taken_as_resolved": "7%"}, "dielectric constant κ": {"bar": "missed, with an error in a change of 37% (45% among films), against a bar of 15% and 90% for predicting no change", "least_change_taken_as_resolved": "57%"}, "Tauc gap": {"bar": "missed, with an error in a change of 23%, against a bar of 9% and 39% for predicting no change", "least_change_taken_as_resolved": "26%"}, "mean bond length": {"bar": "missed, with an error in a change of 2.7% among films, against a bar of 2% and 22% for predicting no change", "least_change_taken_as_resolved": "4%"}, "mean coordination number": {"bar": "missed, with an error in a change of 13% (15% among films), against a bar of 10% and 69% for predicting no change", "least_change_taken_as_resolved": "17%"}}}, "atoms_in_the_cell": {"Al": 26, "Hf": 7, "O": 61, "Si": 4}, "density_g_per_cm3": 4.765, "youngs_modulus_gpa": 160.406, "mean_coordination": 5.108, "mean_bond_length_angstrom": 1.88, "formation_energy_ev_per_atom": -3.312, "static_dielectric_constant": 10.056, "refractive_index": 1.777, "tauc_gap_ev": 6.091, "bulk_modulus_gpa": 134.295, "shear_modulus_gpa": 61.651, "electronic_dielectric_constant": 3.101, "hse06_gap_between_levels_at_gamma_ev": 5.786, "failures": [], "structure_from_the_learned_potential": {"cubic_cell_side_angstrom": 10.22, "positions_angstrom": {"Al": [[7.981, 0.17, 5.707], [10.012, 8.468, 6.264], [0.195, 10.023, 2.359], [6.47, 2.853, 7.284], [3.131, 7.672, 5.882], [0.324, 8.133, 9.348], [3.883, 5.119, 7.83], [5.127, 9.281, 0.11], [5.168, 0.006, 7.247], [7.019, 5.567, 7.548], [0.855, 6.222, 6.98], [0.797, 6.83, 3.828], [8.541, 1.107, 8.208], [5.85, 7.652, 2.437], [8.466, 8.116, 3.571], [9.613, 2.365, 4.115], [2.087, 10.004, 7.35], [8.071, 9.871, 0.803], [0.949, 0.739, 9.987], [3.695, 2.096, 0.499], [6.2, 1.683, 9.866], [3.614, 2.418, 5.95], [6.885, 1.532, 3.008], [3.42, 5.869, 3.134], [6.043, 7.784, 5.635], [4.122, 7.714, 8.447]], "Hf": [[7.979, 4.881, 2.944], [8.931, 2.866, 0.508], [5.705, 5.101, 0.281], [1.561, 3.0, 8.077], [7.656, 8.253, 8.437], [2.387, 8.146, 1.561], [1.884, 5.13, 0.564]], "O": [[1.697, 6.039, 2.435], [7.618, 1.558, 6.765], [7.467, 0.1, 9.33], [6.369, 3.214, 3.213], [9.706, 0.847, 0.856], [7.985, 4.166, 6.959], [4.74, 6.946, 6.658], [4.308, 4.766, 4.076], [0.129, 6.819, 5.496], [5.66, 8.767, 8.69], [2.316, 1.47, 7.02], [10.016, 7.372, 7.862], [4.416, 8.61, 4.896], [1.339, 7.062, 0.099], [5.41, 1.542, 8.111], [2.748, 2.36, 1.924], [9.324, 4.209, 4.611], [2.514, 6.641, 7.423], [8.967, 9.041, 4.963], [0.7, 1.245, 3.377], [2.312, 1.847, 9.641], [4.787, 0.713, 0.348], [4.394, 0.773, 5.737], [10.105, 1.796, 8.785], [3.101, 3.842, 6.848], [3.622, 8.429, 10.154], [2.669, 2.561, 4.507], [7.61, 2.562, 9.096], [3.65, 9.213, 7.495], [7.627, 4.337, 0.892], [0.924, 8.467, 3.038], [0.319, 4.564, 7.176], [1.534, 8.911, 6.111], [4.082, 7.534, 2.518], [10.016, 2.367, 5.972], [6.744, 7.873, 3.939], [9.002, 9.717, 7.285], [5.431, 3.069, 5.716], [1.161, 9.606, 8.816], [6.347, 6.052, 1.971], [4.486, 6.171, 9.204], [5.124, 3.135, 0.165], [8.988, 8.512, 10.027], [1.579, 9.929, 1.148], [2.617, 4.459, 9.073], [2.507, 6.666, 4.571], [6.82, 5.192, 4.628], [5.717, 0.323, 3.48], [0.353, 3.957, 0.19], [3.776, 5.152, 1.37], [9.111, 3.123, 2.524], [8.743, 9.358, 2.372], [9.197, 6.553, 3.139], [8.178, 1.263, 4.215], [6.501, 9.443, 6.309], [5.672, 4.431, 7.898], [7.382, 7.078, 6.687], [3.111, 0.176, 3.438], [6.413, 8.772, 1.172], [7.241, 1.344, 1.271], [7.181, 6.365, 9.129]], "Si": [[5.672, 4.073, 4.441], [2.339, 1.63, 3.288], [4.445, 10.142, 4.344], [9.392, 3.852, 6.189]]}}, "structure_relaxed_by_dft": {"cubic_cell_side_angstrom": 10.193, "positions_angstrom": {"Al": [[7.942, 0.171, 5.667], [9.964, 8.433, 6.257], [0.198, 9.986, 2.35], [6.46, 2.84, 7.281], [3.115, 7.676, 5.874], [0.328, 8.085, 9.335], [3.911, 5.123, 7.813], [5.104, 9.257, 0.1], [5.141, 0.009, 7.217], [7.03, 5.549, 7.544], [0.856, 6.194, 6.978], [0.795, 6.8, 3.834], [8.518, 1.086, 8.168], [5.84, 7.639, 2.427], [8.445, 8.095, 3.561], [9.588, 2.357, 4.081], [2.062, 9.991, 7.317], [8.052, 9.85, 0.803], [0.944, 0.713, 9.95], [3.69, 2.1, 0.514], [6.178, 1.675, 9.842], [3.579, 2.429, 5.951], [6.859, 1.525, 2.986], [3.416, 5.859, 3.135], [6.024, 7.754, 5.618], [4.074, 7.699, 8.421]], "Hf": [[7.962, 4.869, 2.929], [8.916, 2.854, 0.471], [5.707, 5.093, 0.28], [1.572, 3.027, 8.126], [7.631, 8.235, 8.439], [2.376, 8.101, 1.554], [1.884, 5.076, 0.596]], "O": [[1.686, 5.993, 2.448], [7.587, 1.545, 6.735], [7.44, 0.096, 9.306], [6.364, 3.208, 3.213], [9.681, 0.842, 0.846], [7.973, 4.147, 6.94], [4.716, 6.911, 6.631], [4.293, 4.741, 4.061], [0.121, 6.784, 5.495], [5.629, 8.752, 8.649], [2.306, 1.489, 7.033], [9.976, 7.336, 7.85], [4.391, 8.594, 4.881], [1.332, 7.005, 0.106], [5.379, 1.535, 8.097], [2.716, 2.425, 1.919], [9.302, 4.204, 4.583], [2.502, 6.65, 7.444], [8.939, 9.017, 4.951], [0.693, 1.239, 3.353], [2.311, 1.818, 9.642], [4.769, 0.711, 0.372], [4.358, 0.787, 5.713], [10.08, 1.764, 8.745], [3.09, 3.858, 6.855], [3.593, 8.415, 10.12], [2.63, 2.58, 4.511], [7.579, 2.55, 9.051], [3.622, 9.182, 7.44], [7.622, 4.325, 0.878], [0.92, 8.433, 3.035], [0.332, 4.531, 7.154], [1.51, 8.891, 6.084], [4.079, 7.529, 2.518], [9.972, 2.334, 5.923], [6.726, 7.853, 3.929], [8.956, 9.669, 7.271], [5.41, 3.066, 5.721], [1.156, 9.557, 8.783], [6.351, 6.041, 1.975], [4.513, 6.184, 9.18], [5.12, 3.127, 0.175], [8.972, 8.496, 10.016], [1.567, 9.88, 1.137], [2.689, 4.449, 9.096], [2.502, 6.65, 4.574], [6.807, 5.189, 4.628], [5.699, 0.317, 3.455], [0.383, 3.908, 0.045], [3.786, 5.175, 1.372], [9.127, 3.129, 2.483], [8.717, 9.339, 2.369], [9.178, 6.539, 3.132], [8.151, 1.259, 4.18], [6.465, 9.426, 6.268], [5.679, 4.42, 7.901], [7.36, 7.071, 6.687], [3.102, 0.208, 3.399], [6.401, 8.745, 1.147], [7.227, 1.351, 1.255], [7.192, 6.341, 9.128]], "Si": [[5.66, 4.066, 4.444], [2.317, 1.66, 3.278], [4.421, 10.122, 4.322], [9.376, 3.827, 6.162]]}}, "run_times": ["melt and quench on the learned potential PET-MAD-S 1.6 (with VASP's single points, to correct its pressure), 6 runs (98 to 103 atoms): 7,301 to 9,605 s each on 4 vCPUs (AMD EPYC).", "r²SCAN+rVV10 relaxation in VASP, 6 runs (98 to 103 atoms): 209 to 285 s each on 16 vCPUs (AMD EPYC, Intel Xeon).", "r²SCAN response to a field in VASP, 4 runs (98 to 103 atoms): 718 to 3,497 s each on 16 vCPUs (AMD EPYC).", "r²SCAN+rVV10 force constants in VASP, 4 runs (98 to 103 atoms): 379 to 793 s each on 16 vCPUs (AMD EPYC).", "r²SCAN+rVV10 elastic constants in VASP, 6 runs (98 to 103 atoms): 538 to 1,050 s each on 16 vCPUs (AMD EPYC, Intel Xeon).", "HSE06 levels in VASP, 4 runs (98 to 103 atoms): 91 to 207 s each on 16 vCPUs (AMD EPYC, Intel Xeon).", "r²SCAN optical spectrum in VASP, 4 runs (98 to 103 atoms): 353 to 605 s each on 16 vCPUs (AMD EPYC, Intel Xeon)."]}